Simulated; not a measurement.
{"formula": "CrNb2Te4", "space_group": "C2/m", "property": "plasma frequency and Fermi velocity", "method": {"name": "r²SCAN", "program": "The DFT code and BoltzTraP2 26.3.1", "known_error": "In our tests on 28 metals, its plasma frequencies missed the measured ones by 13% in the median and were mostly too high, most of all in the magnets Fe and FeSn, at 1.7 and 2.6 times the measured."}, "notes": ["BoltzTraP2 interpolated the bands from 3981 irreducible k-points. The sums over the Fermi surface are at 300 K, without spin–orbit coupling. The plasma frequency is Drude's, unscreened. All electrons are taken to have one mean free path λ, which isn't calculated. Correlations that make electrons heavier are left out.", "These are the figures of the magnetic order that is given, and can change much with that order.", "The remaining notes are on the crystal's structure and ground state.", "r²SCAN can give a metal moments that are too large, or that the real one lacks, and can choose the wrong order."], "values": {"plasma_frequency_eV": 1.18, "rms_fermi_velocity_1e5_m_per_s": 2.13, "resistivity_times_mean_free_path_1e-16_ohm_m2": 82.0, "lowest_plasma_frequency_eV": 0.86, "highest_plasma_frequency_eV": 1.4, "resistivity_times_mean_free_path_along_best_axis_1e-16_ohm_m2": 59.4, "resistivity_times_mean_free_path_along_worst_axis_1e-16_ohm_m2": 142}, "structure": {"cell": {"a": 14.862, "b": 3.741, "c": 6.822, "beta": 115.45}, "sites": [["Cr", "2a", 0, 0, 0], ["Nb", "4i", 0.2558, 0, 0.3279], ["Te", "4i", 0.1007, 0, 0.4479], ["Te", "4i", 0.36, 0, 0.0205]], "relaxed_in": "r²SCAN", "starting_structure": "a calculated one from the Alexandria database"}, "ground_state": {"method": "r²SCAN", "program": "dft", "energy_above_hull_meV_per_atom": 15, "magnetic_order": "antiferromagnetic"}, "notes_on_the_results": {"notes": ["The plasma frequency is 1.40 eV along b, 1.22 at 12° from a and 0.86 at 12° from the normal to the ab plane, with a root mean square of 1.18. On their own k-mesh, these sums have 0.29 states per eV and atom at the Fermi level.", "The resistivity times λ is 59.4 × 10⁻¹⁶ Ω m² along b, 78.6 at 14° from a and 142 at 14° from the normal to the ab plane, with a harmonic mean of 82.0."]}, "run_times": {"this_property": ["r²SCAN single point with band energies, 17 runs (14 atoms, 320 k-points, spin-polarised): from 40 s (bands at 64 k-points) to 98 s (bands at 569 k-points) on 16 vCPUs, summing to 22 min.", "BoltzTraP2, band interpolation and Boltzmann transport, 4 runs (14 atoms, 16 bands): from 3 s (64 irreducible k-points) to 10 s (1,366 irreducible k-points) on 4 vCPUs (AMD EPYC), summing to 21 s.", "BoltzTraP2, band interpolation and Boltzmann transport (14 atoms, 16 bands, 3,981 irreducible k-points): 42 s on 32 vCPUs (AMD EPYC).", "Together these used 6.2 vCPU-hours."]}}